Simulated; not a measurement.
{"formula": "Mg3Zn3As4", "space_group": "Cm", "property": "effective masses", "method": {"name": "r²SCAN without spin–orbit coupling or phonons, as the bare bands' conductivity masses, averaged over each edge's carriers at 300 K", "program": "The DFT code and BoltzTraP2 26.3.1", "known_error": "In our tests against HSE06 with spin–orbit coupling, r²SCAN's mean masses were 8% off for the electrons of 12 semiconductors and 13% off for the holes of nine, which were mostly too light."}, "notes": ["A carrier's mass is the harmonic mean over directions.", "The distance to the next band is the least at one k-point, among the states within 0.1 eV of the edge."], "structure": {"cell": {"a": 14.36, "b": 4.204, "c": 7.336, "beta": 99.7}, "sites": [["Mg", "2a", 0, 0, 0], ["Mg", "2a", 0.1414, 0, 0.3917], ["Mg", "2a", 0.4977, 0, 0.5275], ["Zn", "2a", 0.3528, 0, 0.1363], ["Zn", "2a", 0.6594, 0, 0.8981], ["Zn", "2a", 0.848, 0, 0.6285], ["As", "2a", 0.1819, 0, 0.0656], ["As", "2a", 0.4167, 0, 0.8217], ["As", "2a", 0.6788, 0, 0.5797], ["As", "2a", 0.9277, 0, 0.3213]], "relaxed_in": "r²SCAN", "starting_structure": "a calculated one from the Alexandria database"}, "values": {"electron_mass_mₑ": 0.15, "electron_masses_by_direction_mₑ": {"at 11° from c": 0.13, "across that direction": 0.17}, "electron_density_of_states_mass_mₑ": 0.2, "effective_density_of_conduction_states_at_300_K_per_cm3": 2.3e+18, "conduction_bottom_at": "Γ", "distance_to_the_next_conduction_band_eV": 0.53, "hole_mass_mₑ": 0.48, "hole_masses_by_direction_mₑ": {"along b": 0.23, "at 12° from the normal to the ab plane": 0.65, "at 12° from a": 2.6}, "hole_density_of_states_mass_mₑ": 0.84, "effective_density_of_valence_states_at_300_K_per_cm3": 1.9e+19, "valence_top_at": "Γ", "distance_to_the_next_valence_band_eV": 0.03}, "ground_state": {"method": "r²SCAN", "program": "dft", "energy_above_hull_meV_per_atom": 69, "magnetic_order": "none"}, "notes_on_the_results": {"notes": ["The remaining notes are on the crystal's structure and ground state.", "At its size, the gap in r²SCAN is typically 20 to 40% too narrow, by our tests, and can be under half the real one."]}, "run_times": {"this_property": ["r²SCAN single point with band energies, 5 runs (10 atoms, 120 k-points): from 13 s (bands at 69 k-points) to 26 s (bands at 320 k-points) on 16 vCPUs (AMD EPYC), summing to 1.7 min.", "BoltzTraP2, band interpolation and Boltzmann transport (10 atoms, 4 bands, 583 irreducible k-points): 4 s on 4 vCPUs (AMD EPYC).", "Together these used 27 vCPU-minutes."]}}